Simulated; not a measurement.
{"formula": "Y5AgS4", "space_group": "C2/m", "property": "electric field gradients and quadrupole couplings", "method": {"name": "r²SCAN", "program": "dft", "known_error": "In our tests on 74 crystals, 83 quadrupole couplings of various elements lay typically 10% from the measured ones, and within 25% four times in five, though small ones can be far off."}, "notes": ["The gradients are for atoms at rest. Vzz is the tensor's principal value of largest size. A coupling is the size of eQVzz/h, for the isotope's tabulated quadrupole moment Q (Stone, IAEA, INDC(NDS)-0833, 2021). A site's number counts its element's sites in the structure's order."], "caution": "Some of these results are doubtful; see the notes after them.", "values": {"sites": {"Ag": {"Vzz_1e21_V_per_m2": -4.47, "asymmetry": 0.11}, "Y1": {"Vzz_1e21_V_per_m2": -0.74, "asymmetry": 0.44}, "Y2": {"Vzz_1e21_V_per_m2": -3.6, "asymmetry": 0.14}, "Y3": {"Vzz_1e21_V_per_m2": 4.65, "asymmetry": 0.08}, "S1": {"Vzz_1e21_V_per_m2": -0.84, "asymmetry": 0.72, "Vzz_axis": "along a", "isotope": "33S", "quadrupole_coupling_size_MHz": 1.42, "highest_NQR_line_MHz": 0.767}, "S2": {"Vzz_1e21_V_per_m2": -0.68, "asymmetry": 0.95, "Vzz_axis": "at 42° to its shortest bond (to Y)", "isotope": "33S", "quadrupole_coupling_size_MHz": 1.15, "highest_NQR_line_MHz": 0.654}}}, "structure": {"cell": {"a": 13.263, "b": 3.918, "c": 9.837, "beta": 120.11}, "sites": [["Ag", "2a", 0, 0, 0], ["Y", "2c", 0, 0, 0.5], ["Y", "4i", 0.2016, 0, 0.3055], ["Y", "4i", 0.3932, 0, 0.1066], ["S", "4i", 0.2009, 0, 0.794], ["S", "4i", 0.3999, 0, 0.5957]], "relaxed_in": "r²SCAN", "starting_structure": "a calculated one from the Alexandria database"}, "ground_state": {"method": "r²SCAN", "program": "dft", "energy_above_hull_meV_per_atom": 35, "magnetic_order": "none"}, "notes_on_the_results": {"notes": ["By Löwdin's projections, S1's p orbital along the axis of Vzz holds 1.57 electrons, and the two across it 1.57 each on average; S2's p orbital along the axis of Vzz holds 1.58 electrons, and the two across it 1.58 each on average. These counts move charge from anions to cations, so they compare only between sites with like neighbours, and to about 0.03 electron. In our tests an imbalance of under 0.2 electron followed the gradient poorly.", "At Ag, Y1, Y2 and Y3, a coarser mesh of k-points may change the gradient by up to a quarter, or by 0.04 × 10²¹ V/m² where it is small.", "Where the asymmetry is near 1, Vzz's sign and axis say little."]}, "run_times": {"this_property": ["r²SCAN single point with electric field gradients, 2 runs (10 atoms): 17 s (864 k-points) and 33 s (1,920 k-points) on 16 vCPUs (AMD EPYC).", "r²SCAN single point (10 atoms, 432 k-points): 15 s on 16 vCPUs (AMD EPYC).", "Together these used 17 vCPU-minutes."]}}